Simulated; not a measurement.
{"formula": "Fr2KPuBr6", "space_group": "Fm-3m", "property": "effective masses", "method": {"name": "r²SCAN+rVV10 without spin–orbit coupling or phonons, as the bare bands' conductivity masses, averaged over each edge's carriers at 300 K", "program": "The DFT code and BoltzTraP2 26.3.1"}, "notes": ["The distance to the next band is the least at one k-point, among the states within 0.1 eV of the edge.", "The masses are averaged over magnetic domains.", "A density-of-states mass is that of one band with both spins which would hold as many carriers.", "The moments are held in their order, which a real crystal may have lost at 300 K. Another order, even of nearly the same energy, can halve or double a heavy mass.", "Values are capped at 50 mₑ. A heavier mass is only rough, and the interpolation's noise can make it far too light.", "In reality an actinide's 5f bands are much changed by spin–orbit coupling and by correlation, which are left out, so the figures for any edge that is made of them are only a rough guide.", "Coordinates of k are in the reciprocal axes of the conventional cell.", "The remaining notes are on the crystal's structure and ground state.", "Nearly all the compounds of Fr from which the hull is built are copies of like elements' compounds, so a missing competing phase is likelier than usual.", "A partly filled 5f shell has several states in r²SCAN, and a calculation can end in one that is up to 0.1 eV per atom above the lowest, with another gap and another ranking of the magnetic orders.", "r²SCAN puts the filled 5f levels of plutonium too high and the empty ones too low, so the real gap may be much wider than r²SCAN's, as it was by 1.5 to 2 eV in our tests of three dioxides.", "With spin–orbit coupling a gap in r²SCAN+rVV10 is usually too narrow, so it needn't be nearer the real one than the gap without.", "r²SCAN+rVV10 can choose the wrong magnetic order, or give one to a crystal that really has none."], "caution": "Some of these results are doubtful; see the notes after them.", "structure": {"cell": {"a": 11.805}, "sites": [["Fr", "8c", 0.25, 0.25, 0.25], ["K", "4a", 0, 0, 0], ["Pu", "4b", 0.5, 0.5, 0.5], ["Br", "24e", 0.2593, 0, 0]], "relaxed_in": "r²SCAN+rVV10", "starting_structure": "a guess, made by putting other elements into another crystal's structure, with its cell estimated from like compounds, by learned potentials and a fit to DFT's volumes"}, "values": {"electron_mass_mₑ": 41, "electron_density_of_states_mass_mₑ": 17, "effective_density_of_conduction_states_at_300_K_per_cm3": 1.7e+21, "conduction_bottom_at": "near k = (0.54, 0.54, 0.08)", "distance_to_the_next_conduction_band_of_its_spin_eV": 0.0, "distance_to_the_conduction_bottom_of_the_other_spin_eV": 1.67, "hole_mass_mₑ": "over 50", "hole_density_of_states_mass_mₑ": 21, "effective_density_of_valence_states_at_300_K_per_cm3": 2.3e+21, "valence_top_at": "W", "distance_to_the_next_valence_band_of_its_spin_eV": 0.23, "distance_to_the_valence_top_of_the_other_spin_eV": 1.94}, "ground_state": {"method": "r²SCAN+rVV10", "program": "dft", "energy_above_hull_meV_per_atom": 12, "magnetic_order": "ferromagnetic", "kind_of_order_is_decided_in_this_method": false}, "notes_on_the_results": {"notes": ["The valence band comes within 0.02 eV of its top at a point near k = (0.54, 0.54, 0.08) too.", "Holes, whose edge lies at W: 14000 mₑ in all directions. Their band comes within 0.02 eV of that edge at a point near k = (0.54, 0.54, 0.08), where the gap counts as direct. Their density-of-states mass, that of one band with both spins which would hold as many carriers as all their valleys do, is 20.5 mₑ. At the edge's own wavevector, the next band of its spin lies 0.26 eV lower. Among the states within 0.1 eV of the edge, that vertical distance falls to about 0.23 eV. The other spin's edge lies about 1.94 eV lower.", "HSE06 puts the conduction bottom near k = (0.5, 0.5, 0), so the electrons' masses may differ from these.", "HSE06 puts the valence top at Γ, so the holes' masses may differ from these.", "The gap of these bands, 1.13 eV, is well under HSE06's, 3.54, so their edges may be other states than the real ones, or have other shapes.", "The remaining notes are on the crystal's structure and ground state.", "The ground state's moments on plutonium are the spins alone, without the orbital moments that spin–orbit coupling brings. The real moments on plutonium, and their order, may be quite different, or they may vanish.", "The magnetic order is undecided, since the lowest states are too close to rank with confidence. The spins lie 8.3 Å or more apart and hardly couple, so they would be paramagnetic at all but the lowest temperatures.", "A distortion to a lower symmetry strains the crystal by up to 0.3%, which is averaged out in the structure that is given."], "on_the_method": {"known_error": "We have no test on magnets or on bands as narrow as its electrons' and holes', whose masses depend strongly on the functional, and whose real carriers often hop as small polarons."}}, "run_times": {"this_property": ["r²SCAN+rVV10 single point with band energies, 5 runs (10 atoms, 5×5×5 k-mesh, spin-polarised): from 21 s (bands at 65 k-points) to 1.8 min (bands at 320 k-points) on 16 vCPUs, summing to 4.5 min.", "BoltzTraP2, band interpolation and Boltzmann transport (10 atoms, 6 bands, 51 irreducible k-points): 3 s on 4 vCPUs (AMD EPYC).", "Together these used 72 vCPU-minutes."]}}